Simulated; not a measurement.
{"formula": "TiS", "space_group": "P6_3/mmc", "property": "surface energy and work function", "of": {"face": "(1 0 -1 0)", "termination": "S, with 2 Ti at 0.94 Å beneath it as cut"}, "method": {"name": "r²SCAN on a slab", "program": "dft", "known_error": "In our r²SCAN tests, work functions were 0.2 eV too low on average and up to 0.7 (37 faces of 16 crystals), and five elements' mean surface energies within 21% of measurement; compounds' are untested."}, "notes": ["The surface stress is rough: in our test on one face of a metal, it went from 0.8 to 1.9 N/m with the mesh and the thickness.", "The cut breaks 19.1 Ti–S (2.48 Å) and 19.1 Ti–Ti (3.27 Å) bonds per nm², for the two new faces together.", "The slab is bare and stoichiometric. A learned potential (PET-OMat) chose its cut and starting positions, from which r²SCAN relaxed it. A reconstruction may have been missed, and no other thickness was tried.", "The remaining notes are on the crystal's structure and ground state.", "A real form can lie above another if it is made at high pressure or temperature. DFT can also misrank two forms, as r²SCAN puts rutile above anatase, and hcp Co above bcc."], "values": {"surface_energy_J_per_m2": 1.17, "work_function_eV": 3.94, "tensile_surface_stress_averaged_over_directions_N_per_m": 0.2, "outer_atoms_move_out_from_slab_middle_A": {"S": 0.04}}, "structure": {"cell": {"a": 3.266, "c": 6.418}, "sites": [["Ti", "2a", 0, 0, 0], ["S", "2c", "1/3", "2/3", 0.25]], "relaxed_in": "r²SCAN", "starting_structure": "a measured one from the Crystallography Open Database", "slab": {"atoms": 24, "thickness_A": 17.0, "surface_cell": {"a": 3.27, "b": 6.42, "gamma": 90.0}}}, "ground_state": {"method": "r²SCAN", "program": "dft", "energy_above_hull_meV_per_atom": 65, "magnetic_order": "none"}, "notes_on_the_results": {"notes": ["The remaining notes are on the crystal's structure and ground state.", "The crystal lies 65 meV per atom above another structure of this formula, one from the Materials Project in space group P-6m2."]}, "run_times": {"this_property": ["The learned potential PET-OMat, first guess at the structure, which DFT may not use (4 atoms): 10 s on 4 vCPUs (AMD EPYC).", "The learned potential PET-OMat, screening and relaxations of candidate slabs, 3 runs (at most 112 atoms): from 20 s (1 face) to 1.8 min (13 faces) on 16 vCPUs (AMD EPYC), summing to 2.7 min.", "r²SCAN relaxation in a fixed cell, 4 runs (cell with vacuum): from 23 s (24 atoms, 72 k-points, 5 steps) to 74 s (24 atoms, 60 k-points, 6 steps) on 16 vCPUs (AMD EPYC), summing to 3.0 min.", "r²SCAN single point, 6 runs: from 12 s (8 atoms, 1,870 k-points) to 89 s (24 atoms, 136 k-points, cell with vacuum) on 16 vCPUs (AMD EPYC), summing to 4.2 min.", "r²SCAN single point, 2 runs (4 atoms): 30 s (3,519 k-points) and 48 s (3,536 k-points) on 4 vCPUs (AMD EPYC).", "Together these used 2.8 vCPU-hours.", "These runs were for 4 cuts of its faces together."]}}